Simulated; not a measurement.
{"formula": "C18H22Cl4N6O4Pt", "space_group": "P-1", "property": "effective masses", "method": {"name": "r²SCAN+rVV10 without spin–orbit coupling or phonons, as the bare bands' conductivity masses, averaged over each edge's carriers at 300 K", "program": "The DFT code and BoltzTraP2 26.3.1"}, "notes": ["A carrier's mass is the harmonic mean over directions.", "The distance to the next band is the least at one k-point, among the states within 0.1 eV of the edge.", "A density-of-states mass gives the effective density of states at 300 K, and can lie under the conductivity mass where a band isn't parabolic.", "Values are capped at 50 mₑ. A heavier mass is only rough, and the interpolation's noise can make it far too light.", "Coordinates of k are in the reciprocal axes of the conventional cell.", "The remaining notes are on the crystal's structure and ground state.", "In a crystal of molecules, the gap in r²SCAN+rVV10 was typically 35 to 45% narrower than by G₀W₀ in our tests."], "values": {"electron_mass_mₑ": 18, "electron_masses_by_direction_mₑ": {"at 10° from [1−11]": 9.2, "at 23° from b": 20, "at 29° from the normal to the bc plane": "over 50"}, "electron_density_of_states_mass_mₑ": 13, "effective_density_of_conduction_states_at_300_K_per_cm3": 1.2e+21, "conduction_bottom_at": "zone-boundary point k = (0, 0.5, 0)", "distance_to_the_next_conduction_band_eV": 0.0, "hole_mass_mₑ": 18, "hole_masses_by_direction_mₑ": {"normal to the bc plane": 8.9, "at 15° from [011]": 25, "at 9° from [01−1]": "over 50"}, "hole_density_of_states_mass_mₑ": 11, "effective_density_of_valence_states_at_300_K_per_cm3": 9.2e+20, "valence_top_at": "zone-boundary point k = (0, 0.5, 0)", "distance_to_the_next_valence_band_eV": 0.31}, "structure": {"cell": {"a": 6.445, "b": 7.915, "c": 11.905, "alpha": 73.51, "beta": 82.39, "gamma": 76.73}, "sites": [["Pt", "1a", 0, 0, 0], ["C", "2i", 0.1946, 0.7121, 0.6831], ["C", "2i", 0.2037, 0.8467, 0.5786], ["C", "2i", 0.2104, 0.535, 0.6807], ["C", "2i", 0.2265, 0.8059, 0.471], ["C", "2i", 0.2343, 0.4988, 0.5718], ["C", "2i", 0.2409, 0.6305, 0.4663], ["C", "2i", 0.3172, 0.8227, 0.8286], ["C", "2i", 0.3538, 0.4109, 0.1811], ["C", "2i", 0.4576, 0.2117, 0.2236], ["O", "2i", 0.2643, 0.2814, 0.4729], ["O", "2i", 0.2921, 0.1944, 0.6609], ["N", "2i", 0.1709, 0.7573, 0.7922], ["N", "2i", 0.2646, 0.3118, 0.5685], ["N", "2i", 0.2735, 0.9023, 0.9132], ["H", "2i", 0.0289, 0.7559, 0.8411], ["H", "2i", 0.1952, 0.9832, 0.5823], ["H", "2i", 0.1918, 0.4366, 0.2215], ["H", "2i", 0.2072, 0.4275, 0.7607], ["H", "2i", 0.2335, 0.9112, 0.3902], ["H", "2i", 0.2594, 0.5952, 0.3837], ["H", "2i", 0.3449, 0.4525, 0.086], ["H", "2i", 0.3695, 0.1269, 0.1989], ["H", "2i", 0.4033, 0.9338, 0.9357], ["H", "2i", 0.442, 0.497, 0.2041], ["H", "2i", 0.4576, 0.1716, 0.3191], ["Cl", "2i", 0.145, 0.2537, 0.9759], ["Cl", "2i", 0.1734, 0.8672, 0.1728]], "relaxed_in": "r²SCAN+rVV10", "starting_structure": "a measured one from the Crystallography Open Database"}, "ground_state": {"method": "r²SCAN+rVV10", "program": "dft", "energy_above_hull_meV_per_atom": 342, "magnetic_order": "none"}, "notes_on_the_results": {"notes": ["Electrons, whose edge lies at the zone-boundary point k = (0, 0.5, 0): 9.18 mₑ at 10° from [1−11], 20.0 at 23° from b and 100 at 29° from the normal to the bc plane, with a harmonic mean of 17.8. Their density-of-states mass, with all bands and valleys, is 13.3 mₑ. At the edge's own wavevector, the next band lies 0.11 eV higher. Among the states within 0.1 eV of the edge, that vertical distance falls to zero.", "Holes, whose edge lies at the zone-boundary point k = (0, 0.5, 0): 8.91 mₑ normal to the bc plane, 25.2 at 15° from [011] and 92 at 9° from [01−1], with a harmonic mean of 18.4. Their density-of-states mass, with all bands and valleys, is 11.1 mₑ. At the edge's own wavevector, the next band lies 0.42 eV lower. Among the states within 0.1 eV of the edge, that vertical distance falls to about 0.31 eV."], "on_the_method": {"known_error": "We have no test on crystals of molecules or on bands as narrow as its electrons' and holes', whose masses depend strongly on the functional, and whose real carriers often hop as small polarons."}}, "run_times": {"this_property": ["r²SCAN+rVV10 single point with band energies, 6 runs (55 atoms, 18 k-points): from 11 s (bands at 42 k-points) to 39 s (bands at 55 k-points) on 16 vCPUs, summing to 2.6 min.", "BoltzTraP2, band interpolation and Boltzmann transport (55 atoms, 6 bands, 290 irreducible k-points): 4 s on 4 vCPUs (Intel Xeon).", "Together these used 42 vCPU-minutes."]}}